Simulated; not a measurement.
{"formula": "ZrAl8C7", "space_group": "R-3m", "property": "electric field gradients and quadrupole couplings", "method": {"name": "r²SCAN", "program": "dft", "known_error": "In our tests on 74 crystals, 83 quadrupole couplings of various elements lay typically 10% from the measured ones, and within 25% four times in five, though small ones can be far off."}, "notes": ["The gradients are for atoms at rest. Vzz is the tensor's principal value of largest size. A coupling is the size of eQVzz/h, for the isotope's tabulated quadrupole moment Q (Stone, IAEA, INDC(NDS)-0833, 2021). A site's number counts its element's sites in the structure's order."], "caution": "The crystal's structure or ground state is in some doubt; see the notes after the results.", "values": {"sites": {"Zr": {"Vzz_1e21_V_per_m2": 0.67, "asymmetry": 0.0, "isotope": "91Zr", "quadrupole_coupling_size_MHz": 2.83, "highest_NQR_line_MHz": 0.85}, "Al1": {"Vzz_1e21_V_per_m2": -4.04, "asymmetry": 0.0, "Vzz_axis": "along c (towards a neighbouring C)", "isotope": "27Al", "quadrupole_coupling_size_MHz": 14.3, "highest_NQR_line_MHz": 4.29}, "Al2": {"Vzz_1e21_V_per_m2": 4.61, "asymmetry": 0.0, "Vzz_axis": "along c (towards a neighbouring C)", "isotope": "27Al", "quadrupole_coupling_size_MHz": 16.3, "highest_NQR_line_MHz": 4.9}, "Al3": {"Vzz_1e21_V_per_m2": -3.66, "asymmetry": 0.0, "Vzz_axis": "along c (towards a neighbouring C)", "isotope": "27Al", "quadrupole_coupling_size_MHz": 13.0, "highest_NQR_line_MHz": 3.89}, "Al4": {"Vzz_1e21_V_per_m2": 4.45, "asymmetry": 0.0, "Vzz_axis": "along c (towards a neighbouring C)", "isotope": "27Al", "quadrupole_coupling_size_MHz": 15.8, "highest_NQR_line_MHz": 4.74}, "C1": {"Vzz_1e21_V_per_m2": -0.79, "asymmetry": 0.0}, "C2": {"Vzz_1e21_V_per_m2": 0.97, "asymmetry": 0.0}, "C3": {"Vzz_1e21_V_per_m2": -0.51, "asymmetry": 0.0}, "C4": {"Vzz_1e21_V_per_m2": 1.25, "asymmetry": 0.0}}}, "structure": {"cell": {"a": 3.343, "c": 57.824}, "sites": [["Zr", "3a", 0, 0, 0], ["Al", "6c", 0, 0, 0.1839], ["Al", "6c", 0, 0, 0.2544], ["Al", "6c", 0, 0, 0.3733], ["Al", "6c", 0, 0, 0.4438], ["C", "3b", 0, 0, 0.5], ["C", "6c", 0, 0, 0.217], ["C", "6c", 0, 0, 0.3095], ["C", "6c", 0, 0, 0.4066]], "relaxed_in": "r²SCAN", "starting_structure": "a calculated one from the Materials Cloud three-dimensional crystals database, as copied in the data set Massive Atomic Diversity"}, "ground_state": {"method": "r²SCAN", "program": "dft", "energy_above_hull_meV_per_atom": 11, "magnetic_order": "none"}, "notes_on_the_results": {"notes": ["By Löwdin's projections, Al1's p orbital along the axis of Vzz holds 0.56 electrons, and the two across it 0.48 each on average; Al2's p orbital along the axis of Vzz holds 0.45 electrons, and the two across it 0.52 each on average; Al4's p orbital along the axis of Vzz holds 0.45 electrons, and the two across it 0.52 each on average. These counts move charge from anions to cations, so they compare only between sites with like neighbours, and to about 0.03 electron. So small an imbalance says little about the gradient.", "At Zr, C1, C2, C3 and C4, a coarser mesh of k-points may change the gradient by up to a quarter, or by 0.04 × 10²¹ V/m² where it is small.", "The remaining notes are on the crystal's structure and ground state.", "The ground state's bands, in r²SCAN, touch or overlap only slightly, and that functional can close a real gap."]}, "run_times": {"this_property": ["r²SCAN single point with electric field gradients, 2 runs (16 atoms): 8 s (1,323 k-points) and 8 s (529 k-points) on 16 vCPUs (AMD EPYC).", "r²SCAN single point (16 atoms, 529 k-points): 7 s on 16 vCPUs (AMD EPYC).", "Together these used 6.1 vCPU-minutes."]}}